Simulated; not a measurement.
{"formula": "YMoB4", "space_group": "Pbam", "property": "point defect", "of": {"defect": "Si on B's site", "site": ["B", "4h", 0.2141, 0.8142, 0.5]}, "method": {"name": "HSE06 supercell at one k-point, with the atoms held where r²SCAN left them after a search in PBEsol, and corrected for its size", "program": "VASP 6.6.1, with our DFT code for the band gap and the permittivities, and pydefect 0.10.1 for the correction"}, "notes": ["Only the nearest neighbours are listed, so longer bonds may be left out.", "A shallow level's depth isn't the hybrid's own, since the model takes its mass and permittivity from the study in r²SCAN.", "The remaining notes are on the crystal's structure and ground state.", "In an intermetallic compound, boride, carbide or silicide of a transition metal, the gap in r²SCAN can be too wide as well as too narrow."], "caution": "Some of these results are doubtful; see the notes after them.", "structure": {"cell": {"a": 6.024, "b": 11.638, "c": 3.623}, "sites": [["Y", "4g", 0.1272, 0.1496, 0], ["Mo", "4g", 0.1285, 0.417, 0], ["B", "4h", 0.0241, 0.6933, 0.5], ["B", "4h", 0.1138, 0.5473, 0.5], ["B", "4h", 0.1339, 0.9682, 0.5], ["B", "4h", 0.2141, 0.8142, 0.5]], "relaxed_in": "r²SCAN", "starting_structure": "a measured one from the Crystallography Open Database"}, "values": {"host_band_gap_eV": 0.53, "stable_charges": [1, 0], "transition_levels": [{"charges": "+1/0", "above_valence_band_eV": 0.53, "below_conduction_band_eV": 0.0, "kind": "shallow donor"}]}, "ground_state": {"method": "r²SCAN", "program": "our DFT code", "energy_above_hull_meV_per_atom": 0, "magnetic_order": "none"}, "notes_on_the_results": {"notes": ["Charges from +1 to −1 were calculated, in a supercell of 96 atoms whose images lie 9.4 Å apart. There, at one mean-value k-point, away from Γ, VASP relaxed twelve defect structures with PBEsol, and then, with r²SCAN, the best at each charge that the defect held. A relaxation stops, often at its first step in the second functional, once it is predicted to gain under 4 meV more in the first or 8 meV in the second, and that gain is counted. One that runs out of steps may have up to 50 meV left. The size correction (after Kumagai and Oba) uses a static permittivity of 29 to 34 by axis, from our DFT code's perturbation theory with r²SCAN. That functional gives this crystal a direct gap of only 0.46 eV, so the permittivity is a rough one, from a coarse k-mesh that avoids the points of high symmetry. Of three sites it is on the one that is lowest at a charge of +1, by 0.30 and 1.32 eV in PBEsol. Its other charges were started only there, and on another site its levels may differ. Of the four sites that B has, only three were calculated.", "VASP then ran HSE06 on two of the defect's structures and on the perfect cell, with the atoms held. Those are the states that were stable in r²SCAN or might become so, and the hybrid hasn't tested any other charge. The valence-band top is the perfect cell's highest level, moved by r²SCAN's step from its k-point to the true top, and the gap of 0.5 eV is HSE06's by our DFT code.", "As the Fermi level rises through the gap, the defect's charge goes from +1 to 0. (+1/0) is shallow: no deeper state of its electron was found, and a hydrogen-like model with a calculated band mass of 0.49 free-electron masses binds it by under 0.01 eV. No negative state was found to be stable in the gap.", "Counting from the valence-band top, the study from r²SCAN's energies, in the same gap, has (+1/0) shallow, under 0.01 eV from the conduction-band bottom by a hydrogen-like model.", "At a charge of +1, it has 3 B at 1.95 to 2.03 Å, where B had 3 B at 1.81 to 1.87 Å.", "In HSE06 some of the charge is in a band at a charge of 0, so that state is left out.", "At a charge of −1 the extra electrons spread widely from each of the search's usual starting structures that settled in PBEsol, whose conduction band lies too low. So four distorted starting structures were relaxed again at a k-point where that band lies 0.14 eV higher. None gave a settled structure with those electrons localised in the gap. A DX centre isn't ruled out.", "These further numbers aren't settled. A state at a charge of 0 isn't counted, since some of the charge is in a band. If it is counted, then by HSE06's own states, at +1 and 0, (+1/0) lies 0.15 eV inside the conduction band. The energy of so spread an electron depends on the cell. At its one k-point, the perfect crystal's lowest empty level lies 0.47 eV above the conduction-band bottom, and the electron gains up to 0.13 eV by exchange with itself."], "on_the_method": {"known_error": "Twenty donors' levels were 0.13 eV from measured ones on average, but the eight deeper than 0.1 eV were 0.3 off and the worst 1.2."}}, "run_times": {"this_property": ["Our DFT code, r²SCAN single point (24 atoms, 32 k-points): 6 s on 4 vCPUs (AMD EPYC 9R45).", "Our DFT code, HSE06 single point with band energies (24 atoms, 64 k-points, bands at 6 k-points): 3.3 min on 16 vCPUs (Intel Xeon).", "Our DFT code, r²SCAN single point with band energies (24 atoms, 72 k-points, bands at 4 k-points): 10 s on 4 vCPUs (AMD EPYC).", "Our DFT code, r²SCAN DFPT permittivity and Born charges with their ground state (24 atoms, 30 k-points): 3.0 min on 16 vCPUs (Intel Xeon).", "Our DFT code, r²SCAN DFPT Γ-point phonons with their ground state (24 atoms, 30 k-points): 32 min on 16 vCPUs (Intel Xeon).", "pydefect, finite-size charge corrections, 12 runs: 2 to 4 s each on 4 vCPUs, summing to 29 s.", "Its runs, timed or not, include those on the perfect crystal, and the semilocal search for the defect's structures."]}}